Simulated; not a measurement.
{"formula": "FeGa2GeO6", "space_group": "C2/c", "property": "relaxed structure and formation energy", "method": {"name": "r²SCAN+U (U = 2.5 eV on Fe)", "program": "dft", "known_error": "On oxides and halides with a U in our tests, it missed measured formation enthalpies by 0.03 eV per atom and volumes by 1% on average. Its competing phases and elements may have used any of our builds. Put on one zero, their energies agreed within 0.13 meV per atom in nine of ten, but about one magnetic run in fifty ended in another state."}, "notes": ["A learned potential took the relaxation's first steps, and DFT finished it. No distortion of lower symmetry was looked for, except any that an order of spins or orbitals brings, so the crystal may be unstable against one.", "The hull is built from a list of measured and predicted phases of these elements, in the same method. Most of those were relaxed by a learned potential and then loosely by DFT, which in a few left the potential's cell as it was.", "The energies of the metals with a U, and of O₂, F₂ and Cl₂, each have a shift that is fitted to measured formation enthalpies.", "A label such as O1 counts that element's sites, in the structure's order.", "Our list of phases has no other structure of this formula, so none was compared.", "Its gap is called direct or indirect in the zone of the magnetic cell, which is twice as large as the crystal's primitive cell and folds its bands.", "In our tests on oxides, the gap in r²SCAN with a U missed measured ones by 0.5 eV on average, and was about as often too wide as too narrow.", "r²SCAN+U can choose the wrong magnetic order, or give one to a crystal that really has none."], "caution": "Some of these results are doubtful; see the notes after them.", "structure": {"cell": {"a": 9.364, "b": 8.899, "c": 5.169, "beta": 97.28}, "sites": [["Fe", "4e", 0, 0.0843, 0.25], ["Ga", "8f", 0.186, 0.4023, 0.2931], ["Ge", "4e", 0, 0.7315, 0.25], ["O", "8f", 0.1028, 0.2572, 0.0789], ["O", "8f", 0.1165, 0.1073, 0.6374], ["O", "8f", 0.129, 0.4151, 0.6289]], "relaxed_in": "r²SCAN+U (U = 2.5 eV on Fe)", "before_relaxation": {"source": "a calculated one from the Alexandria database", "space_group": "C2/c", "cell": {"a": 9.495, "b": 8.976, "c": 5.253, "beta": 97.67}, "sites": [["Fe", "4e", 0, 0.0871, 0.25], ["Ga", "8f", 0.186, 0.4023, 0.2914], ["Ge", "4e", 0, 0.733, 0.25], ["O", "8f", 0.105, 0.2554, 0.0773], ["O", "8f", 0.1164, 0.1048, 0.6354], ["O", "8f", 0.1292, 0.4148, 0.626]]}}, "values": {"formation_energy_eV_per_atom": -1.946, "energy_above_hull_meV_per_atom": 30, "band_gap_eV": 0.87, "gap_is_direct": false, "least_direct_gap_eV": 0.88, "density_g_per_cm3": 5.66, "volume_Å3_per_atom": 10.68, "magnetic_order": "antiferromagnetic", "kind_of_order_is_decided_in_this_method": false, "net_moment_μB_per_formula_unit": 0.0, "dimensions_of_bonding": 3, "is_polar": false, "nearest_neighbours_Å": {"Ga–O": 1.81, "Ge–O": 1.85, "Fe–O": 2.07}, "neighbours": {"Fe": "6 O (2 at 2.07, 2 at 2.14 and 2 at 2.16 Å) [FeO₆ octahedron, angles 75 to 101°]", "Ga": "4 O (1 at 1.81, 1 at 1.84 and 2 at 1.88 Å) [GaO₄ tetrahedron, angles 103 to 117°]", "Ge": "6 O (2 at 1.85, 2 at 1.93 and 2 at 1.94 Å) [GeO₆ octahedron, angles 84 to 95°]", "O1": "1 Ga at 1.81 Å, 1 Ge at 1.85 Å (Ga–O–Ge 131°) and 1 Fe at 2.07 Å", "O2": "1 Ga at 1.84 Å, 1 Ge at 1.94 Å and 2 Fe at 2.14 and 2.16 Å", "O3": "2 Ga at 1.88 Å and 1 Ge at 1.93 Å"}, "shortest_distances_of_other_pairs_Å": {"Fe–Fe": 2.99, "Fe–Ge": 3.06, "Ga–Ga": 3.12, "Fe–Ga": 3.32, "Ga–Ge": 3.33}, "lowest_mixture_of_other_formulas": [{"formula": "Ga2O3", "space_group": "C2/m", "share_of_atoms": 0.5, "formation_energy_eV_per_atom": -2.176, "structure_is_from": "the Materials Project"}, {"formula": "Fe2GeO4", "space_group": "Fd-3m", "share_of_atoms": 0.35, "formation_energy_eV_per_atom": -1.718, "structure_is_from": "the Materials Project"}, {"formula": "GeO2", "space_group": "P4_2/mnm", "share_of_atoms": 0.15, "formation_energy_eV_per_atom": -1.917, "structure_is_from": "the Materials Project"}], "energy_above_that_mixture_meV_per_atom": 30}, "notes_on_the_results": {"notes": ["Through its 6 O, Fe shares edges with 2 Fe and 3 Ge, and corners with 6 Ga. Through its 4 O, Ga shares corners with 3 Fe, 2 Ga (Ga–O–Ga 112°) and 4 Ge. Through its 6 O, Ge shares edges with 3 Fe, and corners with 8 Ga.", "The formation energy is relative to Fe's fitted energy, α-Ga, diamond Ge and O₂'s fitted energy.", "The magnetic order is undecided, since the lowest states are too close to rank with confidence.", "The gap depends on the order: in r²SCAN+U and on the same k-points, another state, with a net moment of 4.0 μB per formula unit, has a gap that is 0.05 eV narrower.", "Occupations of the d shells' natural orbitals, out of 1 for each spin, with U = 2.5 eV on Fe: Fe, majority 1.00 × 3, 0.99 × 2 and minority 0.98, 0.12, 0.10, 0.04, 0.03.", "The electrons with a U may settle in several states, and this is the lowest that a search found in this cell."]}, "run_times": {"relaxation_and_ground_state": ["The learned potential PET-OMat, first guess at the structure, which DFT may not use (20 atoms): 10 s on 4 vCPUs (AMD EPYC).", "r²SCAN+U single point, 4 runs (20 atoms): from 17 s (90 k-points, light settings) to 31 s (48 k-points, spin-polarised) on 4 vCPUs (AMD EPYC), summing to 88 s.", "r²SCAN+U single point, 19 runs (spin-polarised): from 8 s (20 atoms, 108 k-points, light settings) to 67 s (40 atoms, 96 k-points) on 16 vCPUs (AMD EPYC), summing to 6.7 min.", "r²SCAN+U search for the lowest filling of the orbitals, 2 runs (spin-polarised, light settings): 23 s (40 atoms, 6 k-points) and 48 s (20 atoms, 12 k-points) on 4 vCPUs (AMD EPYC).", "r²SCAN+U relaxation (20 atoms, 90 k-points, spin-polarised, 6 steps): 28 s on 16 vCPUs (AMD EPYC).", "r²SCAN+U single point with band energies, 2 runs (40 atoms, 96 k-points, spin-polarised): 43 s (bands at 21 k-points) and 88 s (bands at 123 k-points) on 16 vCPUs (AMD EPYC).", "Together these used 2.7 vCPU-hours."]}}